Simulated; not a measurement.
{"material": "ScPt₃ on InAlAs₂(001)", "family": "metallic compounds on III–V and II–VI semiconductors", "design": {"semiconductor": "InAlAs2", "face": "(001)", "contact": "ScPt3"}, "name": "ScPt₃ on InAlAs₂(001)", "semiconductor": "InAlAs2", "semiconductor_face": "(001)", "contact": "ScPt3", "contact_structure": "relaxed from COD 1523300", "contact_space_group": "Pm-3m", "spin": "none, so any magnetic order is left out", "terminating_element": null, "segregated_element": null, "method": "Periodic cells of alternating semiconductor and contact, each with two interfaces and its own orientation of the contact, which takes the strain. The learned potential PET-MAD chose each cell's endings and arrangement. Our DFT code then relaxed all but the semiconductor's middle in r²SCAN (PAW, 480 eV). A barrier joins r²SCAN's Fermi level to the bulk's HSE06 band edges through the electrostatic potential in that middle, with spin–orbit coupling in the valence edge. It and the interface energy are means of the cell's two interfaces. The interface energy is against the bulk semiconductor and the strained contact, whose strain energy is the learned potential's, at the chemical potentials given, which are in the middle of any range that is left free, and against the pure element for any added atoms. That with no reservoir has each cell at the potentials that favour it least, of those that the two crystals allow with the difference between the two mixed elements held as given. A relaxation has settled once its forces are under 0.12 eV/Å and the next step promises under 0.03 eV, or once they are under 0.35 eV/Å and two steps have gained under 0.03 eV.", "check_against_measurements": {"summary": "This method failed its comparison with measurements on such contacts. Against 47 published barriers of cleanly laid contacts on III–V crystals, nearly all pure metals and two on an antimony-covered face, it was 0.30 eV off (root mean square), and 0.19 eV too low on average. The difference between two contacts on one crystal was 0.22 eV off, which is worse than the 0.17 eV of predicting none, though the difference between two semiconductors under one metal did beat that. These compounds, the ordered alloys and interface energies are unchecked. So these values are this method's, and aren't known to be a real contact's.", "properties": {}}, "notes": ["arsenic's chemical potential is against its layers as r²SCAN relaxed them, which lie much further apart than in grey arsenic", "every interface is clean and at 0 K; the search lets the outer 3 to 4 Å of each crystal mix, which for a reactive metal can take up most or all of the contact, as that may be only 11 Å thick", "the search is short and can miss the lowest arrangement, and the barriers have no image lowering or band bending", "the k-mesh is shifted to leave out the zone's centre, so states at a band's very edge aren't sampled; a negative barrier means that the Fermi level lies in the band, and its size is rough", "VASP supplied the band edges' small steps from the k-mesh to the true extrema, and the spin–orbit shift", "the two mixed elements' chemical potentials differ as the energies of formation of InAs and AlAs do, or as nearly as the contact allows", "InAlAs₂ is an ordered crystal, which stands for the alloy with equal parts"], "caution": "Some of these results are doubtful; see the notes after them.", "electron_barrier_eV": 0.67, "hole_barrier_eV": 0.69, "hse06_band_gap_eV": 1.36, "interface_energy_J_per_m2": 0.72, "interface_energy_with_no_reservoir_J_per_m2": 1.12, "values_are": "means over the cells", "cells_without_a_result": 0, "barrier_standard_error_eV": 0.07, "barrier_standard_error_is": "from the 0.14 eV by which such a contact's cells usually scatter", "chemical_potentials_against_the_elements_eV": {"In": -0.37, "Al": -0.85, "As": -0.37, "Sc": -2.26, "Pt": -0.75}, "cells": [{"contact_face": "(110)", "contact_strains_percent": [4.5, -1.5], "area_angstrom2": 69.1, "formula": "Al16As32In16Pt39Sc15", "electron_barrier_eV": 0.74, "hole_barrier_eV": 0.62, "interface_energy_J_per_m2": 0.8, "k_mesh": [4, 2, 1], "largest_force_eV_per_angstrom": 0.05, "relaxation_settled": true, "thickest_mixed_layer_angstrom": 0.5, "contact_atoms": 54, "contact_atoms_over_3.6_angstrom_from_the_semiconductors": 30, "structure_from_the_learned_potential": {"lattice_angstrom": [[4.156, 4.156, 0.0], [-8.311, 8.311, 0.0], [3.425, -3.46, 36.677]], "species": ["Sc", "Sc", "Pt", "Sc", "Pt", "Pt", "Pt", "Pt", "Pt", "Pt", "Pt", "Pt", "Pt", "Pt", "Sc", "Sc", "Sc", "Al", "Pt", "Al", "As", "As", "As", "As", "In", "In", "In", "In", "As", "As", "As", "As", "Al", "Al", "Al", "Al", "As", "As", "As", "As", "In", "In", "In", "In", "As", "As", "As", "As", "Al", "Al", "Al", "Al", "As", "As", "As", "As", "In", "In", "In", "In", "As", "As", "As", "As", "Al", "Al", "Al", "Al", "As", "As", "As", "As", "In", "In", "In", "In", "As", "As", "As", "As", "Al", "Pt", "Al", "Sc", "Sc", "Sc", "Pt", "Pt", "Pt", "Pt", "Pt", "Pt", "Pt", "Pt", "Pt", "Pt", "Pt", "Sc", "Sc", "Sc", "Pt", "Pt", "Pt", "Pt", "Pt", "Pt", "Sc", "Pt", "Sc", "Pt", "Sc", "Pt", "Pt", "Pt", "Pt", "Pt", "Pt", "Pt"], "cartesian_positions_angstrom": [[-0.921, 5.268, -16.908], [1.819, 2.535, -16.868], [-5.804, 6.006, -16.895], [-3.712, 8.065, -16.874], [-2.944, 3.169, -16.876], [-0.275, 0.43, -16.828], [-1.244, 7.807, -15.578], [-6.123, 8.399, -15.487], [-3.502, 5.596, -15.51], [-3.954, 10.5, -15.421], [1.487, 4.962, -15.343], [-0.63, 2.77, -15.292], [-1.076, 5.404, -14.209], [1.951, 2.411, -14.134], [-3.133, 3.226, -14.096], [-5.836, 6.045, -13.991], [-0.109, 0.357, -13.938], [-2.759, 7.164, -13.799], [-4.487, 8.761, -13.351], [0.296, 3.843, -13.052], [-6.434, 8.254, -11.941], [-1.934, 4.234, -11.881], [2.38, 4.039, -11.809], [-2.44, 8.545, -11.787], [-2.009, 2.063, -10.287], [-2.101, 6.338, -10.276], [-6.176, 10.275, -10.213], [-6.277, 6.401, -10.081], [0.02, 6.271, -8.697], [0.028, 2.072, -8.618], [-4.132, 6.229, -8.595], [-4.186, 10.382, -8.503], [0.024, 8.297, -7.267], [-4.137, 8.291, -7.212], [-0.029, 0.026, -7.223], [-0.002, 4.18, -7.31], [-2.048, 8.304, -5.9], [-6.239, 8.307, -5.899], [2.045, 4.167, -5.905], [-2.06, 4.159, -5.921], [-2.078, 6.233, -4.298], [-6.233, 6.233, -4.298], [2.078, 2.078, -4.298], [2.078, 6.233, -4.298], [0.0, 6.233, -2.695], [-4.156, 6.233, -2.695], [-4.156, 10.389, -2.695], [0.0, 2.078, -2.695], [0.0, 8.311, -1.348], [-4.156, 8.311, -1.348], [0.0, 0.0, -1.348], [0.0, 4.156, -1.348], [-2.078, 8.311, 0.0], [-6.233, 8.311, 0.0], [2.078, 4.156, 0.0], [-2.078, 4.156, 0.0], [-2.078, 6.233, 1.603], [-6.233, 6.233, 1.603], [2.078, 2.078, 1.603], [2.078, 6.233, 1.603], [0.0, 6.233, 3.206], [-4.156, 6.233, 3.206], [-4.156, 10.389, 3.206], [0.0, 2.078, 3.206], [0.0, 8.311, 4.554], [-4.156, 8.311, 4.554], [0.0, 0.0, 4.554], [0.0, 4.156, 4.554], [-2.052, 8.316, 5.957], [-6.241, 8.332, 5.908], [2.068, 4.117, 5.852], [-2.082, 4.168, 5.905], [-1.928, 2.039, 7.41], [1.97, 2.102, 7.533], [-1.994, 6.216, 7.566], [-2.097, 10.434, 7.553], [0.206, 5.871, 9.094], [-4.257, 10.676, 9.106], [-4.096, 6.369, 9.179], [-0.062, 1.87, 9.253], [-4.49, 8.6, 10.359], [0.437, 3.824, 10.655], [-1.167, 5.545, 11.111], [-7.98, 8.179, 11.252], [-2.282, 2.468, 11.304], [-5.107, 5.17, 11.401], [-5.924, 10.25, 11.445], [-2.932, 7.223, 11.515], [-5.564, 7.67, 12.598], [-3.374, 9.786, 12.652], [2.164, 4.346, 12.732], [-2.738, 4.8, 12.82], [0.06, 2.182, 12.793], [-0.529, 7.062, 12.887], [-7.904, 8.025, 14.135], [-5.165, 5.358, 14.184], [-2.329, 2.497, 14.203], [-0.268, 4.587, 14.18], [-5.799, 10.119, 14.174], [-3.063, 7.375, 14.214], [0.083, 2.153, 15.583], [2.153, 4.231, 15.563], [-2.713, 4.95, 15.609], [-0.632, 7.028, 15.637], [-5.486, 7.736, 15.566], [-3.412, 9.796, 15.576], [-2.357, 2.516, 16.993], [-0.283, 4.592, 16.994], [-5.138, 5.297, 17.007], [-3.065, 7.375, 17.001], [-7.889, 8.047, 16.978], [-5.813, 10.121, 16.984], [2.152, 4.241, 18.349], [0.073, 2.161, 18.377], [-0.645, 7.028, 18.421], [-2.722, 4.958, 18.401], [-3.391, 9.775, 18.406], [-5.453, 7.701, 18.418]]}, "structure_relaxed_in_r2scan": {"lattice_angstrom": [[4.156, 4.156, 0.0], [-8.311, 8.311, 0.0], [3.424, -3.462, 36.638]], "species": ["Sc", "Sc", "Pt", "Sc", "Pt", "Pt", "Pt", "Pt", "Pt", "Pt", "Pt", "Pt", "Pt", "Pt", "Sc", "Sc", "Sc", "Al", "Pt", "Al", "As", "As", "As", "As", "In", "In", "In", "In", "As", "As", "As", "As", "Al", "Al", "Al", "Al", "As", "As", "As", "As", "In", "In", "In", "In", "As", "As", "As", "As", "Al", "Al", "Al", "Al", "As", "As", "As", "As", "In", "In", "In", "In", "As", "As", "As", "As", "Al", "Al", "Al", "Al", "As", "As", "As", "As", "In", "In", "In", "In", "As", "As", "As", "As", "Al", "Pt", "Al", "Sc", "Sc", "Sc", "Pt", "Pt", "Pt", "Pt", "Pt", "Pt", "Pt", "Pt", "Pt", "Pt", "Pt", "Sc", "Sc", "Sc", "Pt", "Pt", "Pt", "Pt", "Pt", "Pt", "Sc", "Pt", "Sc", "Pt", "Sc", "Pt", "Pt", "Pt", "Pt", "Pt", "Pt", "Pt"], "cartesian_positions_angstrom": [[-0.909, 5.282, -16.9], [1.813, 2.538, -16.846], [-5.811, 6.014, -16.87], [-3.706, 8.061, -16.899], [-2.952, 3.187, -16.853], [-0.259, 0.427, -16.811], [-1.251, 7.824, -15.542], [-6.071, 8.424, -15.46], [-3.509, 5.591, -15.472], [-3.985, 10.493, -15.418], [1.495, 4.949, -15.322], [-0.617, 2.795, -15.286], [-1.062, 5.44, -14.221], [1.958, 2.409, -14.069], [-3.127, 3.217, -14.098], [-5.863, 6.039, -14.001], [-0.092, 0.355, -13.978], [-2.8, 7.179, -13.811], [-4.468, 8.845, -13.285], [0.264, 3.841, -13.055], [-6.462, 8.267, -11.929], [-1.956, 4.22, -11.863], [2.395, 4.018, -11.818], [-2.37, 8.529, -11.778], [-2.03, 2.057, -10.295], [-2.11, 6.329, -10.278], [-6.176, 10.281, -10.208], [-6.287, 6.394, -10.089], [0.009, 6.259, -8.695], [0.016, 2.064, -8.626], [-4.138, 6.232, -8.598], [-4.19, 10.373, -8.5], [0.02, 8.297, -7.274], [-4.14, 8.284, -7.208], [-0.028, 0.019, -7.226], [-0.006, 4.173, -7.31], [-2.048, 8.303, -5.897], [-6.242, 8.307, -5.893], [2.045, 4.166, -5.903], [-2.063, 4.157, -5.918], [-2.078, 6.233, -4.298], [-6.233, 6.233, -4.298], [2.078, 2.078, -4.298], [2.078, 6.233, -4.298], [0.0, 6.233, -2.695], [-4.156, 6.233, -2.695], [-4.156, 10.389, -2.695], [0.0, 2.078, -2.695], [0.0, 8.311, -1.348], [-4.156, 8.311, -1.348], [0.0, 0.0, -1.348], [0.0, 4.156, -1.348], [-2.078, 8.311, 0.0], [-6.233, 8.311, 0.0], [2.078, 4.156, 0.0], [-2.078, 4.156, 0.0], [-2.078, 6.233, 1.603], [-6.233, 6.233, 1.603], [2.078, 2.078, 1.603], [2.078, 6.233, 1.603], [0.0, 6.233, 3.206], [-4.156, 6.233, 3.206], [-4.156, 10.389, 3.206], [0.0, 2.078, 3.206], [0.0, 8.311, 4.554], [-4.156, 8.311, 4.554], [0.0, 0.0, 4.554], [0.0, 4.156, 4.554], [-2.062, 8.312, 5.956], [-6.244, 8.327, 5.919], [2.069, 4.121, 5.85], [-2.078, 4.171, 5.906], [-1.93, 2.039, 7.421], [1.977, 2.11, 7.532], [-2.002, 6.214, 7.572], [-2.101, 10.42, 7.567], [0.192, 5.932, 9.09], [-4.277, 10.689, 9.125], [-4.11, 6.349, 9.165], [-0.048, 1.842, 9.247], [-4.489, 8.567, 10.365], [0.51, 3.839, 10.604], [-1.159, 5.507, 11.123], [-7.978, 8.205, 11.292], [-2.295, 2.441, 11.313], [-5.115, 5.177, 11.407], [-5.926, 10.258, 11.383], [-2.897, 7.24, 11.539], [-5.539, 7.685, 12.598], [-3.386, 9.797, 12.637], [2.16, 4.318, 12.732], [-2.744, 4.792, 12.786], [0.088, 2.232, 12.774], [-0.511, 7.051, 12.857], [-7.908, 8.043, 14.126], [-5.149, 5.35, 14.166], [-2.323, 2.49, 14.185], [-0.274, 4.594, 14.214], [-5.798, 10.113, 14.159], [-3.053, 7.393, 14.217], [0.077, 2.168, 15.564], [2.157, 4.226, 15.558], [-2.72, 4.967, 15.586], [-0.63, 7.02, 15.612], [-5.484, 7.73, 15.547], [-3.402, 9.812, 15.555], [-2.355, 2.521, 16.977], [-0.286, 4.589, 16.977], [-5.132, 5.301, 16.989], [-3.064, 7.386, 16.99], [-7.885, 8.056, 16.965], [-5.8, 10.123, 16.964], [2.144, 4.245, 18.342], [0.091, 2.155, 18.368], [-0.65, 7.032, 18.396], [-2.708, 4.952, 18.39], [-3.377, 9.784, 18.4], [-5.458, 7.702, 18.408]]}}, {"contact_face": "(111)", "contact_strains_percent": [4.5, 0.5], "area_angstrom2": 86.3, "formula": "Al27As40In20Pt55Sc18", "electron_barrier_eV": 0.68, "hole_barrier_eV": 0.68, "interface_energy_J_per_m2": 0.78, "rough_electron_barriers_at_the_semiconductors_upper_and_lower_faces_from_the_field_in_its_middle_eV": [0.84, 0.52], "k_mesh": [6, 2, 1], "largest_force_eV_per_angstrom": 0.065, "relaxation_settled": true, "thickest_mixed_layer_angstrom": 1.5, "contact_atoms": 73, "contact_atoms_over_3.6_angstrom_from_the_semiconductors": 52, "structure_from_the_learned_potential": {"lattice_angstrom": [[4.156, 4.156, 0.0], [-12.467, 8.311, 0.0], [1.111, 0.145, 39.603]], "species": ["Sc", "Sc", "Sc", "Pt", "Pt", "Pt", "Pt", "Pt", "Pt", "Pt", "Pt", "Pt", "Pt", "Pt", "Pt", "Pt", "Sc", "Pt", "Pt", "Pt", "Pt", "Pt", "Sc", "Sc", "Al", "Al", "Al", "Al", "Al", "Al", "As", "Pt", "As", "As", "As", "As", "In", "In", "In", "In", "In", "As", "As", "As", "As", "As", "Al", "Al", "Al", "Al", "Al", "As", "As", "As", "As", "As", "In", "In", "In", "In", "In", "As", "As", "As", "As", "As", "Al", "Al", "Al", "Al", "Al", "As", "As", "As", "As", "As", "In", "In", "In", "In", "In", "As", "As", "As", "As", "As", "Al", "Al", "Al", "Al", "Al", "As", "As", "As", "As", "As", "In", "In", "In", "In", "In", "As", "As", "As", "As", "As", "Al", "Al", "Al", "Al", "Al", "Al", "Sc", "Sc", "Pt", "Pt", "Pt", "Pt", "Pt", "Sc", "Pt", "Pt", "Pt", "Pt", "Pt", "Pt", "Pt", "Pt", "Pt", "Pt", "Pt", "Pt", "Pt", "Sc", "Sc", "Sc", "Sc", "Pt", "Pt", "Pt", "Sc", "Pt", "Pt", "Pt", "Sc", "Pt", "Pt", "Pt", "Sc", "Pt", "Pt", "Pt", "Sc", "Pt", "Pt", "Pt", "Sc", "Pt", "Pt", "Pt"], "cartesian_positions_angstrom": [[-10.946, 9.635, -17.929], [-4.061, 2.708, -17.875], [-5.368, 8.31, -17.851], [-8.126, 9.0, -17.916], [-1.912, 4.791, -17.859], [-4.734, 5.504, -17.85], [-8.851, 11.715, -17.89], [-1.233, 2.056, -17.865], [-7.457, 6.19, -17.849], [0.81, 4.077, -17.862], [-10.234, 6.886, -17.868], [-2.63, 7.604, -17.807], [-3.503, 4.377, -15.622], [-9.699, 8.516, -15.639], [1.321, 5.654, -15.611], [-7.01, 7.847, -15.594], [-7.655, 10.587, -15.624], [1.985, 2.924, -15.572], [-0.176, 0.805, -15.581], [-1.545, 6.353, -15.519], [-4.211, 7.076, -15.532], [-4.836, 10.066, -15.454], [-6.332, 5.032, -15.453], [-0.776, 3.598, -15.44], [-3.9, 2.766, -13.889], [-5.337, 8.394, -13.845], [-11.036, 9.529, -13.871], [2.414, 4.465, -13.759], [-3.76, 5.693, -13.539], [-8.514, 7.672, -13.565], [-5.84, 4.575, -12.53], [-1.617, 6.243, -12.542], [-0.954, 3.874, -12.324], [-10.373, 8.306, -11.882], [-6.593, 8.219, -11.831], [1.471, 4.143, -11.556], [-6.201, 6.079, -10.351], [-2.018, 2.269, -10.316], [-6.342, 10.325, -10.28], [-10.364, 10.289, -10.148], [-2.063, 6.254, -10.035], [-8.319, 6.189, -8.74], [-4.215, 6.236, -8.599], [-0.014, 2.05, -8.593], [0.096, 6.328, -8.58], [-8.304, 10.406, -8.563], [-8.302, 8.265, -7.303], [-4.151, 4.192, -7.186], [-4.186, 8.346, -7.273], [-0.005, 0.013, -7.208], [0.041, 4.168, -7.284], [-10.365, 8.302, -5.921], [-6.262, 4.161, -5.913], [-6.247, 8.302, -5.921], [2.074, 4.153, -5.893], [-2.039, 4.172, -5.915], [-6.233, 10.389, -4.298], [-2.078, 6.233, -4.298], [-6.233, 6.233, -4.298], [-10.389, 10.389, -4.298], [-2.078, 2.078, -4.298], [-8.311, 6.233, -2.695], [0.0, 6.233, -2.695], [-4.156, 6.233, -2.695], [-8.311, 10.389, -2.695], [0.0, 2.078, -2.695], [-8.311, 8.311, -1.348], [-4.156, 4.156, -1.348], [-4.156, 8.311, -1.348], [0.0, 0.0, -1.348], [0.0, 4.156, -1.348], [-10.389, 8.311, 0.0], [-6.233, 4.156, 0.0], [-6.233, 8.311, 0.0], [2.078, 4.156, 0.0], [-2.078, 4.156, 0.0], [-6.233, 10.389, 1.603], [-2.078, 6.233, 1.603], [-6.233, 6.233, 1.603], [-10.389, 10.389, 1.603], [-2.078, 2.078, 1.603], [-8.311, 6.233, 3.206], [0.0, 6.233, 3.206], [-4.156, 6.233, 3.206], [-8.311, 10.389, 3.206], [0.0, 2.078, 3.206], [-8.311, 8.311, 4.554], [-4.156, 4.156, 4.554], [-4.156, 8.311, 4.554], [0.0, 0.0, 4.554], [0.0, 4.156, 4.554], [-10.389, 8.294, 5.914], [-6.243, 4.179, 5.946], [-6.244, 8.29, 5.862], [2.086, 4.161, 5.87], [-2.065, 4.12, 5.95], [1.932, 2.1, 7.469], [-6.124, 10.329, 7.477], [-6.42, 6.29, 7.539], [-2.068, 6.229, 7.518], [-1.885, 2.01, 7.553], [-4.243, 6.515, 9.041], [-8.331, 10.425, 9.001], [0.101, 5.99, 9.059], [-8.404, 6.385, 9.366], [0.099, 1.867, 9.372], [0.175, 3.994, 10.649], [-4.253, 8.446, 10.732], [-6.634, 10.825, 10.728], [-9.831, 9.823, 10.846], [-5.12, 5.251, 10.875], [-3.064, 2.919, 10.982], [-0.602, 0.667, 12.521], [-7.614, 7.506, 12.546], [-6.823, 4.777, 12.571], [-1.285, 3.444, 12.592], [1.457, 2.775, 12.592], [-10.36, 8.187, 12.588], [-5.557, 9.584, 12.595], [-2.017, 6.173, 12.695], [-4.81, 6.894, 12.702], [0.751, 5.406, 12.704], [-8.238, 10.326, 12.694], [-4.129, 4.135, 12.755], [-0.17, 2.226, 14.893], [-9.16, 7.079, 14.893], [-6.442, 6.366, 14.933], [-7.772, 11.967, 14.926], [-1.571, 7.75, 14.974], [-0.864, 5.008, 14.97], [-7.098, 9.112, 14.938], [1.964, 4.321, 14.962], [-3.614, 5.717, 14.986], [-9.865, 9.856, 14.946], [-4.307, 8.486, 14.979], [-2.916, 2.916, 14.999], [0.318, 3.825, 17.202], [-0.382, 6.605, 17.241], [-1.751, 1.763, 17.226], [-2.463, 4.531, 17.238], [-6.615, 10.749, 17.176], [1.004, 1.07, 17.197], [-8.7, 8.669, 17.194], [3.094, 3.139, 17.208], [-5.241, 5.218, 17.229], [-5.926, 7.978, 17.208], [-3.155, 7.3, 17.244], [-8.006, 5.91, 17.212], [-0.602, 0.585, 19.478], [-1.299, 3.354, 19.479], [1.473, 2.654, 19.452], [0.79, 5.423, 19.471], [-7.516, 7.505, 19.463], [-8.214, 10.28, 19.44], [-5.429, 9.595, 19.448], [-10.292, 8.194, 19.442], [-1.982, 6.127, 19.513], [-6.829, 4.738, 19.49], [-4.073, 4.047, 19.488], [-4.758, 6.825, 19.484]]}, "structure_relaxed_in_r2scan": {"lattice_angstrom": [[4.156, 4.156, 0.0], [-12.467, 8.311, 0.0], [1.173, 0.154, 39.628]], "species": ["Sc", "Sc", "Sc", "Pt", "Pt", "Pt", "Pt", "Pt", "Pt", "Pt", "Pt", "Pt", "Pt", "Pt", "Pt", "Pt", "Sc", "Pt", "Pt", "Pt", "Pt", "Pt", "Sc", "Sc", "Al", "Al", "Al", "Al", "Al", "Al", "As", "Pt", "As", "As", "As", "As", "In", "In", "In", "In", "In", "As", "As", "As", "As", "As", "Al", "Al", "Al", "Al", "Al", "As", "As", "As", "As", "As", "In", "In", "In", "In", "In", "As", "As", "As", "As", "As", "Al", "Al", "Al", "Al", "Al", "As", "As", "As", "As", "As", "In", "In", "In", "In", "In", "As", "As", "As", "As", "As", "Al", "Al", "Al", "Al", "Al", "As", "As", "As", "As", "As", "In", "In", "In", "In", "In", "As", "As", "As", "As", "As", "Al", "Al", "Al", "Al", "Al", "Al", "Sc", "Sc", "Pt", "Pt", "Pt", "Pt", "Pt", "Sc", "Pt", "Pt", "Pt", "Pt", "Pt", "Pt", "Pt", "Pt", "Pt", "Pt", "Pt", "Pt", "Pt", "Sc", "Sc", "Sc", "Sc", "Pt", "Pt", "Pt", "Sc", "Pt", "Pt", "Pt", "Sc", "Pt", "Pt", "Pt", "Sc", "Pt", "Pt", "Pt", "Sc", "Pt", "Pt", "Pt", "Sc", "Pt", "Pt", "Pt"], "cartesian_positions_angstrom": [[-10.97, 9.588, -17.951], [-4.074, 2.661, -17.935], [-5.396, 8.266, -17.887], [-8.158, 8.938, -17.939], [-1.944, 4.743, -17.918], [-4.756, 5.459, -17.883], [-8.892, 11.675, -17.918], [-1.25, 2.006, -17.888], [-7.48, 6.161, -17.875], [0.786, 4.024, -17.893], [-10.253, 6.832, -17.904], [-2.644, 7.565, -17.848], [-3.505, 4.317, -15.696], [-9.729, 8.438, -15.673], [1.3, 5.603, -15.68], [-7.025, 7.766, -15.599], [-7.661, 10.508, -15.728], [1.98, 2.845, -15.577], [-0.183, 0.734, -15.59], [-1.565, 6.293, -15.571], [-4.228, 7.044, -15.591], [-4.855, 9.977, -15.465], [-6.335, 4.96, -15.553], [-0.785, 3.554, -15.555], [-3.954, 2.725, -13.996], [-5.374, 8.302, -13.855], [-11.037, 9.425, -13.892], [2.331, 4.442, -13.797], [-3.678, 5.652, -13.654], [-8.533, 7.67, -13.591], [-5.648, 4.581, -12.405], [-1.616, 6.274, -12.522], [-0.967, 3.898, -12.285], [-10.343, 8.364, -11.833], [-6.598, 8.219, -11.807], [1.43, 4.245, -11.537], [-6.187, 6.107, -10.304], [-2.012, 2.343, -10.26], [-6.336, 10.346, -10.298], [-10.361, 10.369, -10.144], [-2.04, 6.326, -9.997], [-8.33, 6.203, -8.724], [-4.202, 6.261, -8.558], [-0.0, 2.063, -8.571], [0.108, 6.341, -8.533], [-8.294, 10.424, -8.565], [-8.308, 8.278, -7.31], [-4.15, 4.213, -7.168], [-4.188, 8.363, -7.257], [0.008, 0.012, -7.209], [0.046, 4.174, -7.263], [-10.362, 8.308, -5.912], [-6.262, 4.169, -5.899], [-6.256, 8.309, -5.913], [2.087, 4.154, -5.886], [-2.036, 4.174, -5.901], [-6.233, 10.389, -4.298], [-2.078, 6.233, -4.298], [-6.233, 6.233, -4.298], [-10.389, 10.389, -4.298], [-2.078, 2.078, -4.298], [-8.311, 6.233, -2.695], [0.0, 6.233, -2.695], [-4.156, 6.233, -2.695], [-8.311, 10.389, -2.695], [0.0, 2.078, -2.695], [-8.311, 8.311, -1.348], [-4.156, 4.156, -1.348], [-4.156, 8.311, -1.348], [0.0, 0.0, -1.348], [0.0, 4.156, -1.348], [-10.389, 8.311, 0.0], [-6.233, 4.156, 0.0], [-6.233, 8.311, 0.0], [2.078, 4.156, 0.0], [-2.078, 4.156, 0.0], [-6.233, 10.389, 1.603], [-2.078, 6.233, 1.603], [-6.233, 6.233, 1.603], [-10.389, 10.389, 1.603], [-2.078, 2.078, 1.603], [-8.311, 6.233, 3.206], [0.0, 6.233, 3.206], [-4.156, 6.233, 3.206], [-8.311, 10.389, 3.206], [0.0, 2.078, 3.206], [-8.311, 8.311, 4.554], [-4.156, 4.156, 4.554], [-4.156, 8.311, 4.554], [0.0, 0.0, 4.554], [0.0, 4.156, 4.554], [-10.388, 8.277, 5.915], [-6.241, 4.171, 5.941], [-6.252, 8.287, 5.846], [2.092, 4.176, 5.838], [-2.065, 4.129, 5.945], [1.985, 2.118, 7.428], [-6.23, 10.295, 7.5], [-6.426, 6.292, 7.525], [-2.066, 6.229, 7.539], [-1.863, 2.005, 7.538], [-4.268, 6.525, 9.028], [-8.37, 10.639, 9.072], [0.139, 5.982, 9.036], [-8.446, 6.4, 9.288], [0.159, 1.898, 9.306], [0.2, 3.974, 10.65], [-4.285, 8.495, 10.71], [-6.567, 10.832, 10.75], [-9.9, 9.805, 10.819], [-5.107, 5.249, 10.883], [-3.095, 2.931, 10.98], [-0.652, 0.672, 12.643], [-7.619, 7.537, 12.648], [-6.859, 4.802, 12.568], [-1.316, 3.455, 12.583], [1.444, 2.759, 12.624], [-10.381, 8.222, 12.612], [-5.555, 9.6, 12.631], [-2.047, 6.2, 12.778], [-4.815, 6.917, 12.682], [0.707, 5.426, 12.697], [-8.273, 10.338, 12.669], [-4.142, 4.132, 12.776], [-0.18, 2.236, 14.902], [-9.17, 7.092, 14.913], [-6.43, 6.366, 14.935], [-7.78, 11.962, 14.933], [-1.573, 7.771, 14.984], [-0.865, 5.008, 14.975], [-7.101, 9.123, 14.934], [1.944, 4.32, 14.953], [-3.625, 5.721, 14.988], [-9.868, 9.861, 14.958], [-4.313, 8.489, 14.982], [-2.92, 2.925, 14.999], [0.319, 3.818, 17.203], [-0.377, 6.6, 17.236], [-1.744, 1.749, 17.218], [-2.458, 4.529, 17.239], [-6.614, 10.742, 17.184], [1.004, 1.056, 17.203], [-8.698, 8.657, 17.201], [3.094, 3.136, 17.208], [-5.229, 5.22, 17.234], [-5.926, 7.979, 17.201], [-3.144, 7.294, 17.244], [-7.998, 5.905, 17.214], [-0.582, 0.556, 19.47], [-1.266, 3.326, 19.463], [1.494, 2.625, 19.448], [0.816, 5.392, 19.455], [-7.49, 7.48, 19.457], [-8.188, 10.25, 19.439], [-5.411, 9.574, 19.446], [-10.27, 8.164, 19.448], [-1.961, 6.106, 19.494], [-6.796, 4.719, 19.485], [-4.048, 4.03, 19.481], [-4.731, 6.809, 19.48]]}}, {"contact_face": "(100)", "contact_strains_percent": [4.5, 4.5], "area_angstrom2": 86.3, "formula": "Al21As39In20Pt49Sc16", "electron_barrier_eV": 0.54, "hole_barrier_eV": 0.82, "interface_energy_J_per_m2": 0.76, "rough_electron_barriers_at_the_semiconductors_upper_and_lower_faces_from_the_field_in_its_middle_eV": [0.34, 0.74], "k_mesh": [4, 4, 1], "largest_force_eV_per_angstrom": 0.063, "relaxation_settled": true, "thickest_mixed_layer_angstrom": 2.0, "contact_atoms": 65, "contact_atoms_over_3.6_angstrom_from_the_semiconductors": 32, "structure_from_the_learned_potential": {"lattice_angstrom": [[4.156, 8.311, 0.0], [-8.311, 4.156, 0.0], [-1.021, -3.21, 35.798]], "species": ["Pt", "Sc", "Sc", "Pt", "Sc", "Sc", "Pt", "Sc", "Pt", "Pt", "Pt", "Pt", "As", "As", "As", "As", "Pt", "Pt", "In", "Pt", "In", "In", "In", "In", "As", "As", "As", "As", "As", "Al", "Al", "Al", "Al", "Al", "As", "As", "As", "As", "As", "In", "In", "In", "In", "In", "As", "As", "As", "As", "As", "Al", "Al", "Al", "Al", "Al", "As", "As", "As", "As", "As", "In", "In", "In", "In", "In", "As", "As", "As", "As", "As", "Al", "Al", "Al", "Al", "Al", "As", "As", "As", "As", "As", "In", "In", "In", "In", "In", "As", "As", "As", "As", "As", "Sc", "Al", "Al", "Al", "Al", "Pt", "Al", "Al", "Pt", "Pt", "Pt", "Pt", "Pt", "Pt", "Pt", "Pt", "Pt", "Sc", "Sc", "Sc", "Sc", "Pt", "Sc", "Pt", "Pt", "Pt", "Pt", "Pt", "Pt", "Pt", "Pt", "Pt", "Pt", "Pt", "Pt", "Pt", "Pt", "Pt", "Pt", "Pt", "Pt", "Sc", "Sc", "Sc", "Sc", "Sc", "Pt", "Pt", "Pt", "Pt", "Pt", "Pt", "Pt", "Pt", "Pt", "Pt"], "cartesian_positions_angstrom": [[-0.313, 8.779, -14.249], [-3.959, 3.483, -14.256], [-3.281, 9.289, -14.204], [-6.962, 3.954, -14.22], [-6.5, 6.755, -14.128], [2.668, 8.465, -14.135], [-0.965, 3.055, -14.092], [-0.681, 5.944, -14.07], [-3.653, 6.327, -14.017], [2.3, 5.799, -12.664], [-1.589, 10.514, -12.456], [-2.866, 1.803, -12.414], [-3.924, 11.447, -12.184], [-4.554, 7.827, -12.132], [0.361, 3.995, -12.113], [0.574, 7.771, -12.116], [-2.228, 4.518, -12.052], [-2.0, 7.731, -12.053], [-4.997, 4.745, -11.7], [-6.206, 6.908, -10.463], [-1.979, 2.576, -10.082], [-2.002, 9.632, -10.029], [-2.16, 6.126, -9.946], [2.074, 5.553, -9.969], [0.269, 2.185, -8.802], [-4.462, 6.325, -8.682], [-4.097, 10.338, -8.581], [-4.103, 2.088, -8.556], [0.006, 6.236, -8.488], [-4.277, 4.202, -7.288], [-4.18, 8.315, -7.188], [0.07, 0.069, -7.384], [-0.007, 4.124, -7.222], [0.091, 8.35, -7.188], [-6.278, 4.158, -5.894], [-6.257, 8.31, -5.862], [2.188, 8.324, -5.926], [-2.144, 4.159, -5.951], [-2.05, 8.297, -5.909], [-2.078, 10.389, -4.298], [-6.233, 6.233, -4.298], [2.078, 6.233, -4.298], [-2.078, 2.078, -4.298], [-2.078, 6.233, -4.298], [-4.156, 2.078, -2.695], [-4.156, 6.233, -2.695], [-4.156, 10.389, -2.695], [0.0, 2.078, -2.695], [0.0, 6.233, -2.695], [-4.156, 4.156, -1.348], [-4.156, 8.311, -1.348], [0.0, 0.0, -1.348], [0.0, 4.156, -1.348], [0.0, 8.311, -1.348], [-6.233, 4.156, 0.0], [-6.233, 8.311, 0.0], [2.078, 8.311, 0.0], [-2.078, 4.156, 0.0], [-2.078, 8.311, 0.0], [-2.078, 10.389, 1.603], [-6.233, 6.233, 1.603], [2.078, 6.233, 1.603], [-2.078, 2.078, 1.603], [-2.078, 6.233, 1.603], [-4.156, 2.078, 3.206], [-4.156, 6.233, 3.206], [-4.156, 10.389, 3.206], [0.0, 2.078, 3.206], [0.0, 6.233, 3.206], [-4.156, 4.156, 4.554], [-4.156, 8.311, 4.554], [0.0, 0.0, 4.554], [0.0, 4.156, 4.554], [0.0, 8.311, 4.554], [-6.236, 4.313, 5.888], [-6.254, 8.242, 5.981], [2.075, 8.23, 5.891], [-2.061, 4.17, 5.968], [-2.071, 8.295, 5.846], [-2.009, 10.463, 7.271], [-1.956, 1.966, 7.451], [-2.27, 6.331, 7.532], [1.952, 6.186, 7.549], [-6.171, 6.229, 7.767], [-4.085, 10.31, 8.837], [-4.14, 2.074, 8.941], [-0.111, 6.416, 9.234], [-0.082, 1.948, 9.422], [-4.099, 6.142, 9.475], [-1.841, 4.17, 9.81], [-3.595, 11.893, 10.623], [-0.772, 8.556, 10.544], [-3.866, 8.618, 10.593], [-4.617, 3.537, 10.874], [-0.282, 5.594, 11.62], [0.545, 3.232, 11.707], [1.408, 7.525, 11.788], [-2.116, 10.203, 11.962], [0.753, 9.899, 12.046], [-0.692, 1.046, 11.946], [-6.181, 4.892, 12.079], [-2.375, 7.34, 12.108], [-4.921, 10.419, 12.189], [-2.732, 4.408, 12.232], [-5.408, 7.651, 12.268], [-4.623, 3.236, 13.987], [1.525, 5.204, 14.001], [-0.824, 8.561, 13.997], [-3.396, 11.877, 14.023], [-4.181, 6.044, 14.082], [1.092, 2.35, 14.074], [-1.686, 2.754, 14.104], [-3.703, 8.905, 14.104], [2.055, 8.147, 14.095], [-1.252, 5.698, 14.125], [-5.461, 7.724, 15.951], [0.401, 6.922, 15.963], [-2.075, 10.231, 15.92], [-0.432, 1.087, 15.998], [-2.943, 4.412, 15.979], [-0.036, 4.001, 15.992], [-2.507, 7.313, 16.013], [3.28, 6.449, 15.929], [0.799, 9.836, 15.932], [-5.857, 4.803, 15.954], [1.22, 2.308, 17.895], [-1.266, 5.648, 17.901], [-3.765, 9.011, 17.859], [2.043, 8.155, 17.866], [-4.593, 3.134, 17.861], [1.632, 5.245, 17.856], [-0.847, 8.576, 17.869], [-3.37, 11.86, 17.83], [-1.692, 2.746, 17.868], [-4.208, 6.063, 17.848], [-5.482, 7.693, 19.76], [0.42, 6.91, 19.791], [-2.108, 10.26, 19.782], [-0.396, 1.123, 19.822], [-2.992, 4.375, 19.769], [0.026, 3.915, 19.82], [-2.559, 7.31, 19.747], [3.28, 6.518, 19.768], [0.843, 9.85, 19.807], [-5.903, 4.807, 19.798]]}, "structure_relaxed_in_r2scan": {"lattice_angstrom": [[4.156, 8.311, 0.0], [-8.311, 4.156, 0.0], [-1.018, -3.21, 35.777]], "species": ["Pt", "Sc", "Sc", "Pt", "Sc", "Sc", "Pt", "Sc", "Pt", "Pt", "Pt", "Pt", "As", "As", "As", "As", "Pt", "Pt", "In", "Pt", "In", "In", "In", "In", "As", "As", "As", "As", "As", "Al", "Al", "Al", "Al", "Al", "As", "As", "As", "As", "As", "In", "In", "In", "In", "In", "As", "As", "As", "As", "As", "Al", "Al", "Al", "Al", "Al", "As", "As", "As", "As", "As", "In", "In", "In", "In", "In", "As", "As", "As", "As", "As", "Al", "Al", "Al", "Al", "Al", "As", "As", "As", "As", "As", "In", "In", "In", "In", "In", "As", "As", "As", "As", "As", "Sc", "Al", "Al", "Al", "Al", "Pt", "Al", "Al", "Pt", "Pt", "Pt", "Pt", "Pt", "Pt", "Pt", "Pt", "Pt", "Sc", "Sc", "Sc", "Sc", "Pt", "Sc", "Pt", "Pt", "Pt", "Pt", "Pt", "Pt", "Pt", "Pt", "Pt", "Pt", "Pt", "Pt", "Pt", "Pt", "Pt", "Pt", "Pt", "Pt", "Sc", "Sc", "Sc", "Sc", "Sc", "Pt", "Pt", "Pt", "Pt", "Pt", "Pt", "Pt", "Pt", "Pt", "Pt"], "cartesian_positions_angstrom": [[-0.318, 8.808, -14.234], [-3.938, 3.474, -14.241], [-3.274, 9.293, -14.233], [-6.919, 3.987, -14.187], [-6.505, 6.762, -14.156], [2.66, 8.473, -14.136], [-1.004, 3.041, -14.128], [-0.652, 5.953, -14.08], [-3.615, 6.355, -14.035], [2.285, 5.731, -12.699], [-1.59, 10.526, -12.468], [-2.869, 1.788, -12.403], [-3.935, 11.436, -12.201], [-4.534, 7.785, -12.152], [0.365, 3.956, -12.137], [0.587, 7.781, -12.091], [-2.206, 4.486, -12.077], [-1.983, 7.752, -12.101], [-4.968, 4.755, -11.704], [-6.189, 6.905, -10.427], [-2.004, 2.572, -10.081], [-1.987, 9.624, -10.032], [-2.147, 6.123, -9.988], [2.065, 5.545, -9.996], [0.266, 2.193, -8.794], [-4.44, 6.321, -8.664], [-4.103, 10.336, -8.586], [-4.103, 2.077, -8.511], [0.008, 6.238, -8.478], [-4.281, 4.205, -7.282], [-4.194, 8.314, -7.193], [0.065, 0.07, -7.388], [-0.009, 4.13, -7.221], [0.086, 8.337, -7.17], [-6.286, 4.158, -5.884], [-6.259, 8.312, -5.849], [2.188, 8.323, -5.912], [-2.145, 4.162, -5.937], [-2.062, 8.298, -5.897], [-2.078, 10.389, -4.298], [-6.233, 6.233, -4.298], [2.078, 6.233, -4.298], [-2.078, 2.078, -4.298], [-2.078, 6.233, -4.298], [-4.156, 2.078, -2.695], [-4.156, 6.233, -2.695], [-4.156, 10.389, -2.695], [0.0, 2.078, -2.695], [0.0, 6.233, -2.695], [-4.156, 4.156, -1.348], [-4.156, 8.311, -1.348], [0.0, 0.0, -1.348], [0.0, 4.156, -1.348], [0.0, 8.311, -1.348], [-6.233, 4.156, 0.0], [-6.233, 8.311, 0.0], [2.078, 8.311, 0.0], [-2.078, 4.156, 0.0], [-2.078, 8.311, 0.0], [-2.078, 10.389, 1.603], [-6.233, 6.233, 1.603], [2.078, 6.233, 1.603], [-2.078, 2.078, 1.603], [-2.078, 6.233, 1.603], [-4.156, 2.078, 3.206], [-4.156, 6.233, 3.206], [-4.156, 10.389, 3.206], [0.0, 2.078, 3.206], [0.0, 6.233, 3.206], [-4.156, 4.156, 4.554], [-4.156, 8.311, 4.554], [0.0, 0.0, 4.554], [0.0, 4.156, 4.554], [0.0, 8.311, 4.554], [-6.239, 4.317, 5.892], [-6.257, 8.243, 5.974], [2.074, 8.231, 5.876], [-2.064, 4.167, 5.963], [-2.073, 8.304, 5.853], [-2.036, 10.468, 7.295], [-1.963, 1.953, 7.454], [-2.258, 6.337, 7.534], [1.942, 6.192, 7.546], [-6.19, 6.242, 7.776], [-4.116, 10.324, 8.859], [-4.145, 2.092, 8.934], [-0.107, 6.42, 9.233], [-0.085, 1.971, 9.412], [-4.123, 6.152, 9.459], [-1.843, 4.163, 9.784], [-3.559, 11.904, 10.627], [-0.788, 8.573, 10.521], [-3.828, 8.587, 10.566], [-4.614, 3.534, 10.891], [-0.28, 5.582, 11.609], [0.535, 3.221, 11.746], [1.395, 7.509, 11.802], [-2.102, 10.204, 12.008], [0.756, 9.889, 12.054], [-0.709, 1.045, 11.945], [-6.18, 4.906, 12.08], [-2.342, 7.346, 12.122], [-4.917, 10.412, 12.156], [-2.716, 4.393, 12.211], [-5.4, 7.664, 12.231], [-4.612, 3.212, 13.983], [1.556, 5.187, 14.027], [-0.848, 8.573, 14.047], [-3.384, 11.879, 14.047], [-4.186, 6.059, 14.081], [1.131, 2.344, 14.075], [-1.68, 2.744, 14.106], [-3.711, 8.915, 14.087], [2.054, 8.145, 14.075], [-1.261, 5.692, 14.099], [-5.443, 7.732, 15.934], [0.407, 6.907, 15.939], [-2.09, 10.231, 15.925], [-0.435, 1.083, 15.982], [-2.936, 4.403, 15.951], [-0.045, 4.008, 15.968], [-2.501, 7.298, 15.979], [3.271, 6.464, 15.915], [0.806, 9.816, 15.927], [-5.837, 4.797, 15.948], [1.237, 2.325, 17.855], [-1.268, 5.661, 17.88], [-3.748, 9.014, 17.833], [2.05, 8.14, 17.859], [-4.58, 3.127, 17.844], [1.633, 5.246, 17.839], [-0.844, 8.57, 17.866], [-3.36, 11.866, 17.832], [-1.692, 2.75, 17.859], [-4.188, 6.062, 17.844], [-5.466, 7.729, 19.731], [0.413, 6.887, 19.768], [-2.098, 10.265, 19.764], [-0.399, 1.116, 19.761], [-2.969, 4.375, 19.749], [0.016, 3.938, 19.772], [-2.561, 7.328, 19.737], [3.286, 6.493, 19.762], [0.847, 9.855, 19.793], [-5.893, 4.814, 19.752]]}}, {"contact_face": "(210)", "contact_strains_percent": [4.5, -6.6], "area_angstrom2": 69.1, "formula": "Al21As31In16Pt46Sc14", "electron_barrier_eV": 0.73, "hole_barrier_eV": 0.63, "interface_energy_J_per_m2": 0.56, "rough_electron_barriers_at_the_semiconductors_upper_and_lower_faces_from_the_field_in_its_middle_eV": [0.8, 0.66], "k_mesh": [4, 4, 1], "largest_force_eV_per_angstrom": 0.053, "relaxation_settled": true, "thickest_mixed_layer_angstrom": 1.1, "contact_atoms": 60, "contact_atoms_over_3.6_angstrom_from_the_semiconductors": 32, "structure_from_the_learned_potential": {"lattice_angstrom": [[8.311, 0.0, 0.0], [0.0, 8.311, 0.0], [1.129, -3.757, 38.06]], "species": ["Sc", "Sc", "Pt", "Pt", "Pt", "Pt", "Pt", "Pt", "Al", "Sc", "Sc", "Pt", "Pt", "Pt", "Pt", "Pt", "Al", "Al", "Al", "Al", "As", "As", "As", "As", "In", "In", "In", "In", "As", "As", "As", "As", "Al", "Al", "Al", "Al", "As", "As", "As", "As", "In", "In", "In", "In", "As", "As", "As", "As", "Al", "Al", "Al", "Al", "As", "As", "As", "As", "In", "In", "In", "In", "As", "As", "As", "As", "Al", "Al", "Al", "Al", "As", "As", "As", "As", "In", "In", "In", "In", "As", "As", "As", "Pt", "Pt", "Al", "Al", "Al", "Al", "Pt", "Pt", "Pt", "Pt", "Pt", "Sc", "Sc", "Pt", "Pt", "Pt", "Pt", "Pt", "Pt", "Sc", "Sc", "Pt", "Pt", "Pt", "Pt", "Pt", "Pt", "Sc", "Sc", "Pt", "Pt", "Pt", "Pt", "Pt", "Pt", "Sc", "Sc", "Pt", "Pt", "Pt", "Pt", "Pt", "Pt", "Sc", "Sc", "Pt", "Pt", "Pt", "Pt"], "cartesian_positions_angstrom": [[3.049, 1.38, -16.912], [7.387, 1.387, -16.895], [1.053, 5.554, -16.789], [5.204, 5.573, -16.761], [1.059, 8.05, -15.897], [5.212, 8.177, -15.9], [3.143, 3.844, -15.825], [7.261, 3.882, -15.818], [5.23, 2.558, -15.176], [3.072, 6.504, -15.07], [7.338, 6.508, -15.037], [1.017, 2.287, -14.938], [1.074, 4.851, -14.168], [3.478, 1.144, -14.109], [5.189, 5.079, -14.075], [6.96, 1.013, -14.038], [0.974, 0.256, -13.476], [7.49, 3.441, -13.283], [5.096, 7.63, -13.246], [3.237, 3.564, -13.258], [2.774, 8.256, -11.846], [5.568, 4.075, -11.781], [7.046, 8.156, -11.739], [1.332, 4.186, -11.746], [2.086, 1.996, -10.268], [6.208, 1.874, -10.251], [2.067, 6.216, -10.226], [6.248, 6.066, -10.191], [-0.002, 2.097, -8.64], [4.15, 2.094, -8.621], [4.147, 6.256, -8.604], [8.316, 6.256, -8.576], [-0.038, 0.038, -7.25], [0.047, 4.162, -7.253], [4.116, 8.334, -7.248], [4.196, 4.176, -7.256], [6.198, 0.005, -5.909], [6.273, 4.154, -5.914], [2.042, 0.002, -5.908], [2.118, 4.15, -5.909], [6.233, 6.233, -4.298], [6.233, 2.078, -4.298], [2.078, 6.233, -4.298], [2.078, 2.078, -4.298], [0.0, 6.233, -2.695], [0.0, 2.078, -2.695], [4.156, 6.233, -2.695], [4.156, 2.078, -2.695], [0.0, 0.0, -1.348], [0.0, 4.156, -1.348], [4.156, 8.311, -1.348], [4.156, 4.156, -1.348], [6.233, 0.0, 0.0], [6.233, 4.156, 0.0], [2.078, 0.0, 0.0], [2.078, 4.156, 0.0], [6.233, 6.233, 1.603], [6.233, 2.078, 1.603], [2.078, 6.233, 1.603], [2.078, 2.078, 1.603], [0.0, 6.233, 3.206], [0.0, 2.078, 3.206], [4.156, 6.233, 3.206], [4.156, 2.078, 3.206], [0.0, 0.0, 4.554], [0.0, 4.156, 4.554], [4.156, 8.311, 4.554], [4.156, 4.156, 4.554], [6.242, -0.061, 5.94], [6.233, 4.259, 5.924], [2.067, -0.041, 5.901], [2.078, 4.182, 5.865], [1.947, 2.088, 7.417], [6.187, 2.112, 7.404], [1.703, 6.209, 7.523], [6.687, 6.263, 7.667], [4.067, 2.183, 8.936], [8.227, 1.921, 9.055], [3.648, 6.435, 9.5], [0.139, 5.816, 9.642], [5.973, 6.881, 10.344], [6.445, 4.315, 10.496], [2.208, 4.487, 10.494], [8.163, 8.247, 10.514], [4.216, 0.482, 10.692], [0.213, 3.153, 11.157], [4.335, 3.179, 11.17], [2.094, 7.238, 11.286], [6.36, 1.271, 11.954], [2.222, 1.49, 12.17], [4.325, 5.682, 12.248], [8.343, 5.664, 12.383], [2.191, 4.046, 13.027], [6.318, 3.919, 13.047], [0.133, 8.197, 13.058], [4.265, 8.154, 13.118], [6.331, 6.519, 13.966], [2.176, 6.531, 14.031], [4.219, 2.359, 13.975], [0.14, 2.374, 13.985], [6.358, 0.74, 14.838], [2.186, 0.732, 14.938], [4.265, 4.88, 14.88], [0.091, 4.868, 14.932], [6.332, 3.244, 15.806], [2.188, 3.263, 15.812], [4.271, 7.414, 15.835], [0.097, 7.42, 15.805], [6.34, 5.776, 16.71], [2.179, 5.783, 16.712], [4.268, 1.638, 16.713], [0.103, 1.638, 16.708], [6.341, 8.317, 17.594], [2.184, 8.316, 17.614], [4.269, 4.154, 17.608], [0.098, 4.148, 17.636], [6.337, 2.513, 18.549], [2.182, 2.515, 18.554], [4.272, 6.692, 18.516], [0.1, 6.697, 18.518], [6.342, 5.053, 19.419], [2.183, 5.054, 19.414], [4.281, 0.897, 19.441], [0.09, 0.904, 19.436], [6.348, 7.558, 20.361], [2.187, 7.612, 20.304], [4.276, 3.424, 20.342], [0.09, 3.426, 20.366]]}, "structure_relaxed_in_r2scan": {"lattice_angstrom": [[8.311, 0.0, 0.0], [0.0, 8.311, 0.0], [1.126, -3.713, 38.061]], "species": ["Sc", "Sc", "Pt", "Pt", "Pt", "Pt", "Pt", "Pt", "Al", "Sc", "Sc", "Pt", "Pt", "Pt", "Pt", "Pt", "Al", "Al", "Al", "Al", "As", "As", "As", "As", "In", "In", "In", "In", "As", "As", "As", "As", "Al", "Al", "Al", "Al", "As", "As", "As", "As", "In", "In", "In", "In", "As", "As", "As", "As", "Al", "Al", "Al", "Al", "As", "As", "As", "As", "In", "In", "In", "In", "As", "As", "As", "As", "Al", "Al", "Al", "Al", "As", "As", "As", "As", "In", "In", "In", "In", "As", "As", "As", "Pt", "Pt", "Al", "Al", "Al", "Al", "Pt", "Pt", "Pt", "Pt", "Pt", "Sc", "Sc", "Pt", "Pt", "Pt", "Pt", "Pt", "Pt", "Sc", "Sc", "Pt", "Pt", "Pt", "Pt", "Pt", "Pt", "Sc", "Sc", "Pt", "Pt", "Pt", "Pt", "Pt", "Pt", "Sc", "Sc", "Pt", "Pt", "Pt", "Pt", "Pt", "Pt", "Sc", "Sc", "Pt", "Pt", "Pt", "Pt"], "cartesian_positions_angstrom": [[3.056, 1.376, -16.925], [7.378, 1.388, -16.909], [1.051, 5.548, -16.812], [5.201, 5.57, -16.768], [1.053, 8.054, -15.902], [5.209, 8.145, -15.912], [3.147, 3.873, -15.877], [7.256, 3.899, -15.856], [5.225, 2.549, -15.214], [3.067, 6.501, -15.088], [7.338, 6.494, -15.047], [1.026, 2.291, -14.963], [1.066, 4.883, -14.169], [3.468, 1.099, -14.141], [5.178, 5.076, -14.075], [6.962, 1.015, -14.084], [0.96, 0.246, -13.484], [7.507, 3.441, -13.322], [5.087, 7.656, -13.268], [3.225, 3.559, -13.327], [2.734, 8.299, -11.825], [5.625, 4.066, -11.782], [7.003, 8.18, -11.748], [1.378, 4.158, -11.753], [2.051, 1.999, -10.23], [6.17, 1.891, -10.251], [2.106, 6.2, -10.249], [6.289, 6.064, -10.205], [-0.038, 2.095, -8.626], [4.13, 2.091, -8.6], [4.178, 6.251, -8.617], [8.352, 6.256, -8.587], [-0.039, 0.027, -7.249], [0.048, 4.166, -7.252], [4.116, 8.321, -7.249], [4.198, 4.177, -7.254], [6.2, 0.002, -5.899], [6.272, 4.158, -5.903], [2.044, 0.001, -5.898], [2.117, 4.154, -5.9], [6.233, 6.233, -4.298], [6.233, 2.078, -4.298], [2.078, 6.233, -4.298], [2.078, 2.078, -4.298], [0.0, 6.233, -2.695], [0.0, 2.078, -2.695], [4.156, 6.233, -2.695], [4.156, 2.078, -2.695], [0.0, 0.0, -1.348], [0.0, 4.156, -1.348], [4.156, 8.311, -1.348], [4.156, 4.156, -1.348], [6.233, 0.0, 0.0], [6.233, 4.156, 0.0], [2.078, 0.0, 0.0], [2.078, 4.156, 0.0], [6.233, 6.233, 1.603], [6.233, 2.078, 1.603], [2.078, 6.233, 1.603], [2.078, 2.078, 1.603], [0.0, 6.233, 3.206], [0.0, 2.078, 3.206], [4.156, 6.233, 3.206], [4.156, 2.078, 3.206], [0.0, 0.0, 4.554], [0.0, 4.156, 4.554], [4.156, 8.311, 4.554], [4.156, 4.156, 4.554], [6.243, -0.07, 5.941], [6.234, 4.24, 5.936], [2.074, -0.055, 5.903], [2.082, 4.167, 5.87], [1.996, 2.069, 7.432], [6.253, 2.088, 7.423], [1.711, 6.19, 7.536], [6.704, 6.246, 7.667], [4.129, 2.148, 8.942], [8.281, 1.882, 9.068], [3.635, 6.427, 9.504], [0.126, 5.792, 9.645], [5.954, 6.89, 10.292], [6.418, 4.319, 10.514], [2.159, 4.48, 10.518], [8.115, 8.212, 10.536], [4.212, 0.46, 10.732], [0.166, 3.127, 11.181], [4.277, 3.209, 11.151], [2.072, 7.234, 11.278], [6.344, 1.324, 11.968], [2.215, 1.499, 12.185], [4.317, 5.693, 12.264], [8.327, 5.657, 12.387], [2.189, 4.052, 13.046], [6.315, 3.932, 13.061], [0.109, 8.189, 13.057], [4.264, 8.143, 13.136], [6.313, 6.514, 13.999], [2.174, 6.546, 14.026], [4.233, 2.373, 13.955], [0.126, 2.388, 13.987], [6.36, 0.749, 14.831], [2.184, 0.752, 14.923], [4.255, 4.887, 14.885], [0.096, 4.878, 14.944], [6.331, 3.264, 15.813], [2.189, 3.28, 15.825], [4.275, 7.429, 15.848], [0.09, 7.435, 15.81], [6.347, 5.787, 16.729], [2.181, 5.804, 16.697], [4.268, 1.655, 16.69], [0.099, 1.657, 16.702], [6.341, 8.34, 17.584], [2.179, 8.328, 17.593], [4.264, 4.168, 17.605], [0.096, 4.163, 17.635], [6.334, 2.531, 18.552], [2.176, 2.53, 18.533], [4.271, 6.708, 18.511], [0.096, 6.713, 18.51], [6.337, 5.08, 19.43], [2.178, 5.076, 19.39], [4.259, 0.921, 19.408], [0.102, 0.925, 19.416], [6.344, 7.604, 20.337], [2.185, 7.633, 20.305], [4.265, 3.46, 20.318], [0.086, 3.466, 20.351]]}}], "notes_on_the_results": {"notes": ["in 1 of its 4 cells the two crystals have mixed, so the interface isn't abrupt: the barrier there is that of the mixed layer found, and not of the contact's own crystal and face, and the interface energy includes the heat of that reaction, as far as this thin cell and short search let it go", "the search could add or remove atoms at the chemical potentials given, as if from a reservoir, and the interface energy includes what that gained; had the two crystals been their only source, with pure elements left over or the alloy's proportions shifted, the same cells would give 1.12 J/m², or less if those elements reacted in turn", "along (001) this ordered alloy is a stack of pure planes, and the search tried only three of each face's four endings, so which parent compound's layer meets the contact, and a surplus of up to a plane, may come from that limit or from only a slight preference"]}, "run_times": ["structure search with the learned potential PET-MAD, 7 runs (116 to 160 atoms): 481 to 1,018 s each on 16 vCPUs (AMD EPYC).", "r²SCAN relaxation in our DFT code, 4 runs (118 to 160 atoms): 104 to 378 s each on 16 vCPUs (AMD EPYC, Intel Xeon).", "r²SCAN single point in our DFT code (118 atoms): 357 s on 16 vCPUs (AMD EPYC).", "r²SCAN single point in our DFT code, 2 runs (145 to 160 atoms): 151 to 228 s each on 60 vCPUs (AMD EPYC, Intel Xeon).", "r²SCAN single point in our DFT code (128 atoms): 383 s on 16 vCPUs (Intel Xeon)."]}